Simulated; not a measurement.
{"formula": "Ca3Cu2Zn", "space_group": "P4/mmm", "property": "optical response and colour of a metal", "method": {"name": "r²SCAN", "program": "dft", "known_error": "In our tests on 21 metals, its reflectance near 633 nm missed the measured one by 4 percentage points in the median, but by 19 to 28 in copper, TiN and AuAl₂, and in an earlier test by 38 in VN."}, "notes": ["The spectrum is that of independent particles, without local fields or spin–orbit coupling. The free electrons' damping isn't calculated, but taken as 0.1 eV. The transitions between bands are smeared by 0.1 eV, and their lifetimes, which would smooth peaks and dips, are left out.", "A reflectance is a flat surface's at normal incidence, and the colour is that of its mirror reflection in daylight. They and ε are means over polarisations. The film is free-standing and has that mean ε, and the sunlight is AM1.5G. The sphere is far smaller than the wavelength, and a value for a range is a mean over photon energy.", "r²SCAN puts the filled d bands of Cu too high, so any transitions from them begin too low, in a true metal by some tenths of an eV.", "The lowest plasmon is taken as the first energy at which ε₁ rises through zero with an ε₂ under 2, or under 5 if that zero is sharp. The strongest peak of energy loss can lie far higher. Over 8 eV ε₁ often grazes zero, so the plasmon can be many eV wide, and another zero could have counted. Its energy hasn't been tested against measurement."], "structure": {"cell": {"a": 3.564, "c": 10.775}, "sites": [["Ca", "1a", 0, 0, 0], ["Ca", "2g", 0, 0, 0.3265], ["Cu", "2h", 0.5, 0.5, 0.1631], ["Zn", "1d", 0.5, 0.5, 0.5]], "relaxed_in": "r²SCAN", "starting_structure": "a guess, made by putting other elements into a structure that a learned potential had relaxed, and scaling its cell"}, "values": {"unscreened_plasma_energy_of_free_electrons_eV": 6.03, "polarisation_of_plasmon_and_onset": "none, as they are those of the mean ε", "lowest_plasmon_eV": 11.12, "interband_onset_eV": null, "reflectance_percent": {"450 nm": 43, "550 nm": 51, "633 nm": 61, "650 nm": 61}, "permittivity_at_633_nm": {"ε1": -6.3, "ε2": 7.3}, "interband_ε2": {"0.5 eV": 26, "0.75 eV": 10, "1 eV": 3.7, "1.25 eV": 2.9, "1.5 eV": 3.0, "2 eV": 6.5, "3 eV": 6.6, "5 eV": 3.5}, "plasmonic_quality_−ε1/ε2_at_633_nm": 0.86, "colour_CIELAB": {"L*": 77, "a*": 6, "b*": 9, "C*": 11}, "sunlight_absorbed_by_an_opaque_piece_percent": 31, "daylight_through_a_10_nm_film_percent": 52, "width_of_hyperbolic_range_eV": 0.0, "absorption_of_a_small_sphere_in_water_um2_per_um3": {"400 to 700 nm": 37, "700 to 1350 nm": 7.4}, "mean_interband_ε2_from_800_to_2500_nm": 7.3}, "ground_state": {"method": "r²SCAN", "program": "dft", "energy_above_hull_meV_per_atom": 96, "magnetic_order": "none"}, "notes_on_the_results": {"notes": ["With the transitions between bands, the lowest plasmon lies at 11.12 eV, where the mean ε₁ rises through zero and ε₂, with the free electrons' part, is 0.35.", "Up to 8 eV, the mean ε₂ of the transitions between bands has local peaks of 7.4 at 1.9 eV and 5.2 at 4.7 eV. It is already over 1 at 0.3 eV, the lowest energy that is looked at, so no onset is given. A clear window, in which it stays under 1 just above the plasmon, is looked for only where the plasmon lies under 5 eV.", "Between 0.5 and 5 eV, a small sphere of it in water absorbs with its most prominent peak at 3.92 eV, where its cross-section for each volume is 92 μm² per μm³ and ε is −2.0 + 3.9i. By 5 eV that cross-section has risen further, to 124. The sphere's plasmon needs ε₁ near −3.5 and a small ε₂."]}, "run_times": {"this_property": ["r²SCAN single point with independent-particle optics (6 atoms, 432 k-points, 96 bands, k·p interpolation between the k-points): 1.8 min on 4 vCPUs (Intel Xeon)."]}}